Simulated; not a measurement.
{"formula": "Sc3O3(AsO4)", "space_group": "R3m", "property": "band gap", "method": {"name": "HSE06, without phonons or spin–orbit coupling, but for the values that name the coupling", "program": "dft"}, "notes": ["HSE06's band edges were sought on its k-mesh, at points where the ground state's bands lie at or near their edges, and where its own levels pointed to a narrower gap. So a place that symmetry doesn't fix is usually taken from those bands, and is only rough.", "Coordinates of k are in the reciprocal axes of the conventional cell."], "values": {"band_gap_eV": 6.25, "gap_type": "indirect", "valence_top_at": "near k = (0.25, 0, 0.62)", "conduction_bottom_at": "Γ", "least_direct_gap_eV": 6.44, "least_direct_gap_at": "near k = (0.11, 0, 0.89)", "band_gap_with_spin_orbit_eV": 6.25}, "structure": {"cell": {"a": 8.367, "c": 7.399}, "sites": [["Sc", "9b", 0.1306, 0.8694, 0], ["As", "3a", 0, 0, 0.6023], ["O", "3a", 0, 0, 0.8345], ["O", "9b", 0.2071, 0.7929, 0.7722], ["O", "9b", 0.223, 0.777, 0.2047]], "relaxed_in": "r²SCAN", "starting_structure": "a calculated one, made by putting other elements into a structure from the Materials Project or the Crystallography Open Database and relaxing it with the learned potential PET-OMat"}, "ground_state": {"method": "r²SCAN", "program": "dft", "energy_above_hull_meV_per_atom": 61, "band_gap_eV": 5.02, "magnetic_order": "none"}, "notes_on_the_results": {"notes": ["Spin–orbit coupling doesn't change the gap in r²SCAN on this structure, and so is taken not to change HSE06's.", "The remaining notes are on the crystal's structure and ground state.", "Another structure of this formula, one from Alexandria in space group C222_1, lies 43 meV per atom below the crystal."], "on_the_method": {"known_error": "In our tests on 19 crystals other than halides to which it gave over 6 eV, HSE06 missed the measured gap, mostly an edge of absorption, by 0.65 eV on average, and was usually too narrow."}}, "run_times": {"this_property": ["HSE06 single point with band energies (11 atoms, 54 k-points, bands at 5 k-points): 15 s on 16 vCPUs (AMD EPYC).", "r²SCAN+SOC single point with band energies (11 atoms, 80 k-points, with a search for the band edges over many further k-points): 24 s on 16 vCPUs (AMD EPYC).", "Together these used 10 vCPU-minutes.", "Of these, the runs added for a study of the band edges with spin–orbit coupling (methods run: r²SCAN+SOC) used 6.4 vCPU-minutes.", "A calculation may also rest on runs that weren't added for it."]}}